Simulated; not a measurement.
{"formula": "BaSi4O9", "space_group": "P-6c2", "property": "point defect", "of": {"defect": "Fe on Si's site", "site": ["Si", "2c", "1/3", "2/3", 0]}, "method": {"name": "HSE06 supercell at one k-point, with the atoms relaxed from where r²SCAN left them after a search in PBEsol, and corrected for its size", "program": "VASP 6.6.1, with our DFT code for the band gap and the permittivities, and pydefect 0.10.1 for the correction", "known_error": "Twelve levels of V to Ni in five semiconductors, none an oxide or halide, lay 0.2 eV too near the valence band on average and up to 0.75; those tests had no relaxation in the hybrid."}, "notes": ["Only the nearest neighbours are listed, so longer bonds may be left out. An element's sites are numbered in the order in which the structure lists them.", "The remaining notes are on the crystal's structure and ground state.", "The gap in r²SCAN is typically 20 to 30% too narrow, by our tests."], "caution": "Some of these results are doubtful; see the notes after them.", "values": {"host_band_gap_eV": 6.19, "stable_charges": [1, 0, -1, -2], "transition_levels": [{"charges": "+1/0", "above_valence_band_eV": 0.63, "below_conduction_band_eV": 5.56}, {"charges": "0/-1", "above_valence_band_eV": 1.39, "below_conduction_band_eV": 4.8}, {"charges": "-1/-2", "above_valence_band_eV": 5.29, "below_conduction_band_eV": 0.89}], "capture_of_a_carrier": {"charge_before": -2, "captures": "hole", "zero_phonon_line_eV": 5.29, "relaxation_energy_eV": 1.29, "mean_phonon_energy_meV": 87, "huang_rhys_factor": 14.8, "classical_barrier_to_nonradiative_capture_eV": 3.12, "emission_peak_if_radiative_eV": 4.01, "emission_width_at_300_K_eV": 0.82}}, "structure": {"cell": {"a": 6.511, "c": 9.376}, "sites": [["Ba", "2a", 0, 0, 0], ["Si", "2c", "1/3", "2/3", 0], ["Si", "6k", 0.4544, 0.0328, 0.25], ["O", "6k", 0.4024, 0.2567, 0.25], ["O", "12l", 0.1102, 0.4395, 0.107]], "relaxed_in": "r²SCAN", "starting_structure": "a calculated one from the Materials Project"}, "ground_state": {"method": "r²SCAN", "program": "our DFT code", "energy_above_hull_meV_per_atom": 9, "magnetic_order": "none"}, "notes_on_the_results": {"notes": ["Charges from +2 to −4 were calculated, in a supercell of 84 atoms whose images lie 11.3 Å apart. There, at one mean-value k-point, away from Γ, VASP relaxed 87 defect structures with PBEsol, and then, with r²SCAN, the best at each charge that the defect held. A relaxation stops, often at its first step in the second functional, once it is predicted to gain under 4 meV more in the first or 8 meV in the second, and that gain is counted. One that runs out of steps may have up to 50 meV left. The size correction (after Kumagai and Oba) uses a static permittivity of 7.6 to 8.3 by axis. Each of two sites of Si had its own search through the charges. The numbers here are for the site Si1, on which the defect costs least in r²SCAN, to within 0.05 eV, at a charge of 0.", "VASP then relaxed the perfect cell and five of the defect's structures in HSE06, on the same lattice. The perfect cell's atoms moved by up to 0.01 Å, which gained 0.01 eV, and the defect's structures were given the same moves beforehand. The valence-band top is the perfect cell's highest level, moved by r²SCAN's step from its k-point to the true top, and the gap of 6.2 eV is HSE06's by our DFT code.", "With r²SCAN, VASP also ran the states that are stable or nearly so in a larger supercell, of 224 atoms whose images lie 14.7 Å apart, but not every run there finished and came to rest. So they all keep the first cell's energies.", "As the Fermi level rises through the gap, the defect's charge goes from +1 to 0, then −1, then −2. (+1/0) lies 0.63 eV above the valence-band top and 5.56 eV below the conduction-band bottom. (0/−1) lies 1.39 eV above the valence-band top and 4.80 eV below the conduction-band bottom. (−1/−2) lies 5.29 eV above the valence-band top and 0.89 eV below the conduction-band bottom.", "Counting from the valence-band top, the study from r²SCAN's energies, in the same gap, has (+1/0) at 1.39 eV; (0/−1) at 2.30 eV; (−1/−2) at 5.71 eV.", "At a charge of −2, with four unpaired electrons and 95% of the atoms' spin on one Fe, it has 6 O at 2.06 Å, where Si had 6 O at 1.78 Å. At a charge of −1, with five unpaired electrons and 89% of the atoms' spin on one Fe, it has 6 O at 1.97 Å, where Si had 6 O at 1.78 Å. At a charge of 0, with two unpaired electrons and 96% of the atoms' spin on one Fe, it has 6 O at 1.85 Å, where Si had 6 O at 1.78 Å. At a charge of +1, with three unpaired electrons and 94% of the atoms' spin on one Fe, it has 6 O at 1.83 Å, where Si had 6 O at 1.78 Å.", "In HSE06 some of the charge is in a band at a charge of +2, so that state is left out.", "The defect's own relaxation in HSE06 gained 0.01 eV at +1, 0.00 eV at 0, 0.01 eV at −1 and 0.01 eV at −2.", "At a charge of −2 the defect can capture a hole from the valence-band top, which frees 5.29 eV. The atoms then move, by 1.8 amu^½ Å in mass-weighted distance, and give 1.29 eV to phonons, so the emission peaks at 4.01 eV. Of that relaxation, 0.49 eV is the correction for the cell's size, mostly for the ions' polarisation beyond it. The motion and its forces are only those within the cell. By the forces that set off that motion, the phonons' mean energy is 87 meV, and so the Huang–Rhys factor is 15. That makes the band 0.79 eV wide at half its height in the cold, and 0.82 eV at 300 K. The two states' parabolas cross 3.1 eV up, which is the classical barrier to capture without light. Any error in HSE06's gap passes into these energies. Stiff modes rule the phonons' mean energy, so the Huang–Rhys factor is a lower bound. This isn't the light of a transition within Fe's own d or f shells, which wasn't calculated. In our one test, HSE06 put the emission of C in GaN 0.6 eV too low.", "At a charge of +2 at least one starting structure didn't settle, or rearranged the whole cell, and is left out. Where Fe has a partly filled d or f shell, its levels are less sure, since its starting structures and spins are r²SCAN's, and a hybrid too can misplace such a shell.", "The levels on the other site are only for information, and are from r²SCAN's energies, counted from HSE06's valence-band top. On Si2 it costs 0.26 eV more in mid-gap, and has (+2/+1) at 0.08 eV; (+1/0) at 1.00 eV; (0/−1) at 1.89 eV; (−1/−2) at 5.08 eV.", "HSE06 often makes so wide a gap too narrow, by a few tenths of an eV or, in the widest, by over 2 eV, so levels may lie further from one edge or both than is given, and one just inside the true gap may be missed."]}, "run_times": {"this_property": ["Our DFT code, r²SCAN single point (28 atoms, 48 k-points): 16 s on 4 vCPUs (Intel Xeon 6975P-C).", "Our DFT code, HSE06 single point with band energies (28 atoms, 18 k-points, bands at 2 k-points): 70 s on 16 vCPUs (AMD EPYC).", "Our DFT code, r²SCAN single point with band energies (28 atoms, 75 k-points, bands at 4 k-points): 17 s on 4 vCPUs (AMD EPYC).", "Our DFT code, r²SCAN DFPT Γ-point phonons, permittivity and Born charges with their ground state (28 atoms, 48 k-points, further k-points of its own for the field's response): 5 s on one H100 GPU.", "pydefect, finite-size charge corrections, 88 runs: 2 to 4 s each on 4 vCPUs, summing to 3.4 min.", "Its runs, timed or not, include those on the perfect crystal, and the semilocal search for the defect's structures."]}}